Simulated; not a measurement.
{"formula": "K2WBr4Cl2", "space_group": "C2/m", "property": "a calculation that gave no result", "of": {"calculation": "magnetocrystalline anisotropy", "settings": {"functional": "r2SCAN", "self-consistent": false}}, "method": {"name": "magnetocrystalline anisotropy, for the crystal as relaxed in r²SCAN+U+rVV10 (U = 3 eV on W)", "program": "dft"}, "notes": ["The remaining notes are on the crystal's structure and ground state.", "The magnetic orders were compared without spin–orbit coupling, which is strong on W, and can change which is lowest.", "r²SCAN+U+rVV10 can choose the wrong magnetic order, or give one to a crystal that really has none."], "caution": "The crystal's structure or ground state is in some doubt; see the notes after the results.", "structure": {"cell": {"a": 12.202, "b": 7.336, "c": 7.517, "beta": 128.8}, "sites": [["K", "4i", 0.2487, 0, 0.7727], ["W", "2a", 0, 0, 0], ["Br", "8j", 0.0319, 0.2451, 0.2723], ["Cl", "4i", 0.2456, 0, 0.1948]], "relaxed_in": "r²SCAN+U+rVV10 (U = 3 eV on W)", "starting_structure": "a calculated one, made by putting other elements into a structure from the Materials Project or the Crystallography Open Database and relaxing it with the learned potential PET-OMat"}, "ground_state": {"method": "r²SCAN+U+rVV10", "program": "dft", "energy_above_hull_meV_per_atom": 1, "magnetic_order": "antiferromagnetic"}, "notes_on_the_results": {"notes": ["The anisotropy is not settled, since second variation couldn't be solved, and self-consistent runs alone aren't made for an order of so low a symmetry. The finest k-mesh has 32 points, with a smearing of 0.05 eV.", "The remaining notes are on the crystal's structure and ground state.", "The gap in r²SCAN+U+rVV10 may be too narrow, but a U on Mo or W can also open a gap in a crystal that is really a metal."]}, "run_times": {"this_calculation": ["r²SCAN single point with force-theorem magnetic anisotropy, stopped by an error (18 atoms, 24 k-points, spin-polarised): 2.1 min on 16 vCPUs (Intel Xeon).", "r²SCAN single point, 2 runs (18 atoms, spin-polarised): 47 s (32 k-points) and 50 s (24 k-points) on 16 vCPUs (Intel Xeon).", "pymatgen, Ewald sums of magnetic dipoles: 1 s on 4 vCPUs (AMD EPYC).", "Together these used 60 vCPU-minutes."]}}